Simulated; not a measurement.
{"formula": "MgRu2Ge", "space_group": "Fm-3m", "property": "band gap", "method": {"name": "HSE06, without phonons or spin–orbit coupling", "program": "dft", "known_error": "In our tests HSE06 closed several narrow gaps, of up to 0.3 eV, and an optical one of 0.75 eV. A zero can also be false where the real crystal has a lower symmetry."}, "structure": {"cell": {"a": 6.047}, "sites": [["Mg", "4a", 0, 0, 0], ["Ru", "8c", 0.25, 0.25, 0.25], ["Ge", "4b", 0.5, 0.5, 0.5]], "relaxed_in": "r²SCAN", "starting_structure": "a calculated one from the Alexandria database"}, "values": {"band_gap_eV": 0.0}, "ground_state": {"method": "r²SCAN", "program": "dft", "energy_above_hull_meV_per_atom": 115, "band_gap_eV": 0.0, "magnetic_order": "none"}, "run_times": {"this_property": ["HSE06 single point with band energies (4 atoms, 7×7×7 k-mesh, bands at 6 k-points): 14 s on 16 vCPUs (Intel Xeon)."]}}